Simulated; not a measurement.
{"film": "amorphous InGaZnO₄ of low density (4.75 g/cm³)", "defect": "one added H", "method": "Plane-wave PAW DFT in VASP 6.6.1, with the potentials In_d, Ga_d_GW, Zn, O and H, at 450 eV, in a periodic amorphous cell of about 72 metal atoms, made self-consistent at the one k-point (¼, ¼, ¼). Each run begins with a rough one in PBEsol, which in a charged cell gives a BRMIX warning, as it starts from neutral atoms. Every run is a single point at a structure that r²SCAN relaxed in our DFT code, in a cell that a learned potential had quenched. A defect's structure is a minimum from a search about one site. It needn't be the lowest there, nor its charge the stable one. The cell has one defect for about 100 O, and a uniform background cancels any charge. Its O are matched to the perfect film's by the least movement, which also names any vacant site, and a distance from the defect is from the nearest of that site and its H. r²SCAN and LAK are meta-GGAs, and HSE06 is a screened hybrid. A shift is a core electron's binding energy, as XPS sees it, less its element's mean in the perfect cell. An initial-state shift has no hole, and is that of the depth of r²SCAN's 1s level, for the metals too. A shift with the hole comes from the cost in total energy of taking an electron from one atom's O 1s, In 3d, Ga 2p or Zn 2p shell and out of the cell, while the valence electrons relax, without spin, and the atoms and the other core electrons are held. That cost less the 1s level's depth is set against its mean over eight O, or two atoms of that metal, drawn at random from the perfect cell, and the difference is added to the initial-state shift. A defect's cell is aligned with the perfect one on the levels of the half of the atoms that lie furthest from the defect. The atoms described are any hydroxyl's O, the nearest metal to any H on metal and, where electrons are trapped, the nearby metal or pair of metals whose spheres gain most s electrons in r²SCAN. Beside an H, those must also match the metals that hold the electrons in our DFT code. If that leaves no O or no metal, the most changed one is added, which is that within 4 Å whose 1s level the defect moves most, up or down. In, Ga and Zn count as bonded to O within 2.65, 2.35 and 2.5 Å, and to H within 2.45, 2.2 and 2.25, and H to O within 1.3.", "film's_making": "The film is modelled by 8 cubic, periodic and stoichiometric cells of 168 atoms, with no surface and no hydrogen of their own. A learned potential cooled each from a melt, at 10 K/ps from 1,900 to 700 K, in a swollen box that it then released, which left it less dense, with wider voids. r²SCAN relaxed the cells to zero pressure, though a cube keeps a shear stress of about 1 GPa, and aged them: it put a vacancy (neutral, and +2) or a proton at each O, or a hydride beside each metal atom, relaxed, undid that and relaxed again, and kept any form that was over 0.04 eV lower with no O–O or metal–metal bond. A wider search can still find lower ones. A sputtered or ALD film isn't made so, and its structure may differ.", "known_errors": "An initial-state shift can have the wrong sign beside a defect: in our first 450 or so defects, r²SCAN's hole added 0.4 to 1.0 eV at a hydroxyl, and took 0.3 to 1.0 eV from a metal with trapped electrons, 0.2 ± 0.1 from a hydride's metal and 0.1 ± 0.2 from an O beside a vacancy. Beside a charged defect that was alone, with no free carriers, the shifts would be roughly 0.2 eV higher for each positive charge and lower for each negative one, which can be 100% of them, and that isn't added. The few drawn atoms leave the zero of the shifts with a hole unsure by about 0.04 eV, or 8% of a shift of 0.5 eV. In five defects' cells, a cutoff of 600 eV or four k-points moved r²SCAN's shifts by at most 0.01 eV, or 2% of their mean size. Between gases, such shifts were within about 5% of those of PySCF with all electrons, though each metal had only two or three gases. No larger cell was tried, and no second code has repeated a film.", "lab_check": "Against hydroxyls' measured O 1s shifts in eight crystalline hydroxides and oxyhydroxides, r²SCAN's were 14% (0.16 eV) off on average, mostly too small, which passes our bar of 25%. LAK's and HSE06's were 12% off. In amorphous InGaZnO₄, ZnGa₂O₄ and ZnAl₂O₄, seven separations of O 1s from a metal's line, less the same in that metal's own oxide, were 92% (0.23 eV) off in r²SCAN, which misses that bar, though the sources themselves scatter by 0.1 to 0.3 eV. The shifts of metal–metal bonds in GaSe and InSe had the right sign and were 33% too small, but are too few for a test. No shift at a vacancy or a hydride was checked.", "series": "XPS shifts: added H atoms in amorphous InGaZnO₄ of low density (4.75 g/cm³)", "cell": {"name": "cell 3, site 119", "atoms_with_no_defect": "In24 Ga24 Zn24 O96", "side_Å": 13.65, "film's_density_g/cm³": 4.75}, "charge": "+1", "hydrogen_is": "a hydroxyl", "atoms_within_4_Å_of_the_defect_or_described_below,_by_their_numbers_in_this_cell,_xyz_in_Å": "H 168: 0.00 0.00 0.00; O 119: 0.80 0.56 -0.03; O 145: -0.42 -1.61 0.80; Zn 55: 0.11 2.05 1.26; In 8: 2.23 -1.04 -0.09; O 75: -1.74 1.58 0.86; Zn 69: 1.30 2.00 -1.38; Zn 63: 0.43 -1.43 2.49; Ga 42: -0.17 -3.14 -0.33; In 15: -2.51 -1.77 0.79; O 118: 2.34 -0.99 2.05; O 85: 0.05 3.25 -0.50; O 130: 2.35 -0.52 -2.27; O 115: 1.51 -2.83 -1.01; O 112: -1.78 -2.74 -1.14; In 11: -2.02 2.78 -0.83; Zn 54: 0.80 -0.16 -3.45; O 164: 1.35 1.98 2.67; O 76: 0.87 1.73 -3.21; O 83: -0.96 -0.85 -3.57; O 82: -2.88 -0.42 2.48; Ga 39: -3.29 1.22 1.76; O 90: 3.15 2.13 -0.98; O 150: -3.11 1.36 -2.03", "about_this_form": ["The film doesn't go back once this defect is undone, so its changes include a lasting rearrangement."], "atoms": [{"line": "O 1s of atom 119", "is": "a hydroxyl's O", "neighbours_(and_how_many_O_each_metal_has)": "Zn at 2.03 Å (4 O), Zn at 2.09 Å (4 O), In at 2.15 Å (5 O); H at 0.980 Å", "from_the_defect_Å": 0.98, "in_the_perfect_film": "Zn at 1.95 Å (4 O), Zn at 2.00 Å (4 O), Zn at 2.05 Å (4 O), In at 2.06 Å (6 O)", "moved_from_there_Å": 0.75, "initial-state_shift_in_r²SCAN_eV": 0.74, "of_which_the_change_from_the_perfect_film_eV": 1.04, "shift_with_the_hole_eV": {"r²SCAN": 1.36, "LAK": 1.47, "HSE06": 1.39}}, {"line": "In 3d of atom 15", "is": "the most changed metal within 4 Å", "neighbours": "O at 2.02, 2.05, 2.09, 2.19 and 2.28 Å; nearest metal Ga at 2.93 Å", "from_the_defect_Å": 3.17, "in_the_perfect_film": "O at 2.04, 2.06, 2.15, 2.18 and 2.27 Å; nearest metal Ga at 2.94 Å", "moved_from_there_Å": 0.19, "initial-state_shift_in_r²SCAN_eV": -0.04, "of_which_the_change_from_the_perfect_film_eV": -0.31, "shift_with_the_hole_eV": {"r²SCAN": 0.04, "LAK": 0.03, "HSE06": 0.03}}], "other_atoms_within_4_Å": {"columns": "the atom (and its neighbours), its distance from the defect in Å, its initial-state shift in r²SCAN, and the change in that from the perfect film, in eV", "rows": ["O 145 (InGaZn, was In2GaZn) 1.85 0.07 -0.28", "Zn 55 (4 O) 2.41 0.42 0.21", "In 8 (5 O, was 6 O) 2.46 0.30 0.02", "O 75 (InGaZn) 2.50 0.03 -0.08", "Zn 69 (4 O) 2.76 -0.21 0.20", "Zn 63 (4 O) 2.90 -0.34 -0.14", "Ga 42 (4 O) 3.16 -0.08 -0.17", "O 118 (In2Zn2) 3.26 0.14 0.03", "O 85 (In2Zn2) 3.28 0.23 0.25", "O 130 (In2Zn2) 3.31 -0.14 0.01", "O 115 (InGaZn) 3.36 0.42 -0.06", "O 112 (InGa2) 3.46 -0.02 -0.19", "In 11 (5 O) 3.54 0.22 0.06", "Zn 54 (4 O) 3.55 -0.18 -0.05", "O 164 (GaZn2) 3.59 -0.04 0.18", "O 76 (GaZn2) 3.75 -0.09 0.04", "O 83 (GaZn2) 3.79 -0.78 -0.12", "O 82 (In2Ga) 3.82 0.11 -0.08", "Ga 39 (4 O) 3.93 0.09 -0.13", "O 90 (In2Zn2) 3.93 0.01 0.22", "O 150 (InGa2) 3.95 0.30 -0.03"]}, "initial-state_shifts_in_r²SCAN_of_the_cell's_95_O_other_than_a_hydroxyl's": {"mean_change_from_the_perfect_film_of_the_13_within_4_Å_eV": -0.01, "greatest_eV": {"here": 0.99, "at_the_same_sites_in_the_perfect_film": 0.85}, "number_over_+0.8_eV": {"here": 1, "at_the_same_sites_in_the_perfect_film": 1}}, "rough_addition_to_the_shifts_beside_the_defect_if_it_were_alone,_with_no_background_or_free_carriers,_as_a_point_charge_in_the_film's_calculated_static_permittivity_eV": 0.31, "mean_seconds_for_one_hole_on_16_vCPUs,_with_the_last_two_starting_from_r²SCAN's_orbitals": {"the start in PBEsol": 322, "r²SCAN": 501, "LAK": 690, "HSE06": 3620}, "run_times": ["r²SCAN ground state, with core levels and field gradients, in VASP, 2 runs (168 to 169 atoms): 928 to 954 s each on 16 vCPUs (AMD EPYC, Intel Xeon).", "single points with a core hole in r²SCAN, then LAK, then HSE06, in VASP, 2 runs (169 atoms): 5,034 to 5,236 s each on 16 vCPUs (AMD EPYC).", "LAK ground state, with core levels and field gradients, in VASP (169 atoms): 1,030 s on 16 vCPUs (AMD EPYC).", "HSE06 ground state, with core levels and field gradients, in VASP (169 atoms): 2,707 s on 16 vCPUs (AMD EPYC)."]}